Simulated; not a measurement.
{"series": "Co(CH2CHCH2)* → Co* + CH2CHCH2*, on the clean faces of conductors", "what_changes": "the face", "about": "These values are gathered from the members' own records, and the series may have further members that aren't given here. A pair of members is compared in the methods that have both. The methods disagree on it if two put it in opposite orders, each by more than any stated margin, and it's otherwise too close to tell if one is within that margin. Signs are counted likewise. A percentage is null where the mean size is within the margin. Agreement between methods doesn't show that they're right.", "quantities": [{"quantity": "the reaction's energy, in eV", "methods_and_checks": ["Plane-wave PAW DFT. rev-vdW-DF2 made the structures and vibrations, from starts that learned potentials proposed, and r²SCAN+rVV10, optB88-vdW and RPBE are single points on those structures. optB88-vdW is close kin to rev-vdW-DF2, so their agreement shows little, and RPBE has no dispersion, so it binds large fragments too weakly. A star marks what is adsorbed. Each fragment is alone in its cell on a clean face, where a film that grows is crowded and rough. Energies are electronic, with no zero-point energy unless they say so. Against 9 binding energies of H, O and small molecules on Ru, Rh and Ir, derived from measurements, the mean absolute error was 0.33 eV (29% of the mean size) in rev-vdW-DF2, 0.49 (43%) in r²SCAN+rVV10, 0.33 (29%) in optB88-vdW and 0.29 (25%) in RPBE. In rev-vdW-DF2, all of them were too strong. RPBE's error is mostly that of NH₃ and two alkanes, which it binds too weakly or not at all. In rev-vdW-DF2, 7 differences between them of over 0.2 eV (0.61 on average) were 25% off, and 100% had the right sign. So rev-vdW-DF2 missed our pass mark (0.2 eV and 25%, with differences under 50% off and 85% right in sign). Trends between faces are barely tested. No measured case had a halogen, a precursor or a large ligand, or was on Mo or a compound. In all 26 whole reactions that were checked against tabulated enthalpies (of metal halides, carbonyls and RuO₄), all four methods put the way from the gaseous precursor to the film too far uphill, by a mean 1.6 to 1.9 eV a molecule (47% to 57% of the mean size). Their spread doesn't show this error, and how it's shared among the steps is unknown."], "members": [{"member": "Co(0001)", "rev-vdW-DF2": -0.21, "r²SCAN+rVV10": -0.4, "optB88-vdW": -0.12, "RPBE": -0.05}, {"member": "CoAl(110)", "note": "Co(CH2CHCH2)* has a moment, but r²SCAN+rVV10 would make the whole slab a magnet. So that method ran without spin, and its energy includes rev-vdW-DF2's change with spin, of -0.08 eV. Co(CH2CHCH2)* had the program's warning on its electronic state: lower energy magnetic state. Co* has a moment, but r²SCAN+rVV10 would make the whole slab a magnet. So that method ran without spin, and its energy includes rev-vdW-DF2's change with spin, of -0.68 eV. Co* has a moment in RPBE that differs from rev-vdW-DF2's by over 2 μB, so that energy may include the slab's own magnetism. Co* had the program's warning on its electronic state: unconfirmed state.", "rev-vdW-DF2": -0.04, "optB88-vdW": 0.06}, {"member": "CoSi(100)", "note": "Co* has a moment, but r²SCAN+rVV10 would make the whole slab a magnet. So that method ran without spin, and its energy includes rev-vdW-DF2's change with spin, of -0.08 eV.", "rev-vdW-DF2": 0.59, "r²SCAN+rVV10": 0.75, "optB88-vdW": 0.54, "RPBE": 0.51}, {"member": "CoSi₂(110)", "rev-vdW-DF2": -0.41, "r²SCAN+rVV10": -0.55, "optB88-vdW": -0.37, "RPBE": -0.46}, {"member": "CoSi₂(111)", "rev-vdW-DF2": 0.55, "r²SCAN+rVV10": 0.17, "optB88-vdW": 0.6, "RPBE": 0.67}]}, {"quantity": "the barrier, as the rise from the reactants to the highest of them, the top and the products, in eV", "methods_and_checks": ["Plane-wave PAW DFT. rev-vdW-DF2 made the structures and vibrations, from starts that learned potentials proposed, and r²SCAN+rVV10, optB88-vdW and RPBE are single points on those structures. optB88-vdW is close kin to rev-vdW-DF2, so their agreement shows little, and RPBE has no dispersion, so it binds large fragments too weakly. A star marks what is adsorbed. Each fragment is alone in its cell on a clean face, where a film that grows is crowded and rough. Energies are electronic, with no zero-point energy unless they say so. Against 15 barriers of small molecules on Ru, Rh, Ir and NiAl, derived from measurements (three are those of functionals that match molecular beams, one of them RPBE), the mean absolute error was 0.41 eV (46% of the mean size) in rev-vdW-DF2, 0.50 (55%) in r²SCAN+rVV10, 0.35 (39%) in optB88-vdW and 0.16 (18%) in RPBE. On average rev-vdW-DF2 put the 7 from the gas 0.56 eV (77%) too low, the 5 splittings on the surface 0.29 eV (31%) too low and the 3 recombinations 0.28 eV (22%) too high. In rev-vdW-DF2, 29 differences between them of over 0.2 eV (0.87 on average) were 58% off, and 86% had the right sign. So rev-vdW-DF2 missed our pass mark (0.2 eV and 25%, with differences under 50% off and 85% right in sign). RPBE met it. Trends between faces are barely tested. No measured case had a halogen, a precursor or a large ligand, or was on Mo or a silicide. In all 26 whole reactions that were checked against tabulated enthalpies (of metal halides, carbonyls and RuO₄), all four methods put the way from the gaseous precursor to the film too far uphill, by a mean 1.6 to 1.9 eV a molecule (47% to 57% of the mean size). Their spread doesn't show this error, and how it's shared among the steps is unknown."], "members": [{"member": "Co(0001)", "note": "On the lowest proposed path DFT found no saddle, and its start relaxed straight to the products.", "r²SCAN+rVV10": 0.33, "optB88-vdW": 0.33, "RPBE": 0.55}, {"member": "CoAl(110)", "note": "Co(CH2CHCH2)* has a moment, but r²SCAN+rVV10 would make the whole slab a magnet. So that method ran without spin, and its energy includes rev-vdW-DF2's change with spin, of -0.08 eV. Co(CH2CHCH2)* had the program's warning on its electronic state: lower energy magnetic state. Co* has a moment, but r²SCAN+rVV10 would make the whole slab a magnet. So that method ran without spin, and its energy includes rev-vdW-DF2's change with spin, of -0.68 eV. Co* has a moment in RPBE that differs from rev-vdW-DF2's by over 2 μB, so that energy may include the slab's own magnetism. Co* had the program's warning on its electronic state: unconfirmed state. On a rigid slab the saddle has no imaginary mode, so its lowest one is left out of the rates. The top has a moment, but r²SCAN+rVV10 would make the whole slab a magnet. So that method ran without spin, and its energy includes rev-vdW-DF2's change with spin, of -0.62 eV. ", "rev-vdW-DF2": 0.65, "optB88-vdW": 0.74, "RPBE": 0.98}, {"member": "CoSi(100)", "note": "Co* has a moment, but r²SCAN+rVV10 would make the whole slab a magnet. So that method ran without spin, and its energy includes rev-vdW-DF2's change with spin, of -0.08 eV. The top has a moment, but r²SCAN+rVV10 would make the whole slab a magnet. So that method ran without spin, and its energy includes rev-vdW-DF2's change with spin, of -0.32 eV. ", "rev-vdW-DF2": 1.18, "optB88-vdW": 1.12, "RPBE": 1.06}, {"member": "CoSi₂(110)", "rev-vdW-DF2": 0.47, "r²SCAN+rVV10": 0.49, "optB88-vdW": 0.54, "RPBE": 0.43}, {"member": "CoSi₂(111)", "rev-vdW-DF2": 0.94, "r²SCAN+rVV10": 0.77, "optB88-vdW": 0.84, "RPBE": 0.9}]}]}